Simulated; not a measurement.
{"series": "O in place of the N on the dangling bonds in a stack of Si₃N₄ on the polar faces of GaN", "what_changes": "the site", "about": "These values are gathered from the members' own records, and the series may have further members that aren't given here. A pair of members is compared in the methods that have both. The methods disagree on it if two put it in opposite orders, each by more than any stated margin, and it's otherwise too close to tell if one is within that margin. Signs are counted likewise. A percentage is null where the mean size is within the margin. Agreement between methods doesn't show that they're right.", "quantities": [{"quantity": "the energy that passivation takes up, in eV, with atoms exchanged with their elements and the Fermi level at mid-gap in GaN", "methods_and_checks": ["Plane-wave PAW DFT, with waves that fade out about a cutoff of 510 eV and end at 561, the one k-point (¼, ¼, ¼) and 0.01 eV of Gaussian smearing. The meta-GGA r²SCAN and the screened hybrid HSE06 each relaxed all the atoms, at a fixed lattice. The learned potential PET-MAD proposed the forms. Each defect is in its lowest held charge, and a group such as OH is whole unless a note says otherwise. A layer's band edges are calculated apart, in the same functional on a k-mesh, and lined up by the potential at its inner atoms. They are the bulk material's, and lack a thin layer's confinement, though a monolayer's are those of the lone sheet. A crystal's have r²SCAN's shift from spin–orbit coupling, which nothing else has, and a glass's lie in the tails of its bands. Against 10 measured activation energies of H₂'s reaction with dangling bonds and of the H's loss, with zero-point terms, HSE06 was 0.35 eV off on average (16% of their size). That missed our marks, but beat predicting no change between like cases. The others' mean misses were: HISS 0.36 eV (17%), r²SCAN 0.39 eV (18%). At the Si and Ge of a channel, its barriers counted from H₂ in the gas were on average 0.33 eV too low (21%), and its energies to free an H atom 0.48 eV too high (18%). Some of the measured barriers count from H₂ dissolved in the oxide, which could move that first error by 0.1 eV (6%) either way. Those are all in Si, SiGe, SiC or SiO₂, and no other material's, passivant's or step's energy was checked. r²SCAN's anharmonic X–H stretches were on average 2.6% from 12 measured ones, some of them on free surfaces. That failed our check, as it did no better between like cases than predicting no change. Against 10 measured levels of dangling bonds at Si and SiC under SiO₂, HSE06 was 0.58 eV off on average (28% of the gap). That failed our check, as it did no better between like cases than predicting no change. On Si its +1/0 levels were on average 0.31 eV too low (28%), and its 0/−1 levels 0.13 eV too high (12%). On SiC those of a C adatom over a second-layer C, which may not be the measured centre, were 2.01 eV too high (62%). On the hollow site, which was tried afterwards, its +1/0 level was 0.43 eV too low (13%), and its 0/−1 level 0.92 eV too high (28%). Against 46 measured levels of main-group defects in bulk crystals, placed in the middle of such stacks' channels, HSE06 gave a value for 43, and was 0.13 eV off on average (7% of the gap). That missed our marks, but beat predicting no change between like cases. Against 24 measured levels of transition metals placed likewise, HSE06 was 0.18 eV off on average (13% of the gap). That passed our check. Against 9 measured levels in insulators, which are less surely assigned, HSE06 gave a value for 7, and was 0.54 eV off on average (8% of the insulator's calculated gap), mostly too low. That missed our marks, but beat predicting no change between like cases. Against 36 measured valence offsets at insulators, HSE06 was 0.73 eV off on average (36% of their size), mostly too low. That missed our marks, but beat predicting no change between like cases. HSE06's isotropic hyperfine couplings were a median of 22% from 9 measured ones. That missed our marks, but beat predicting no change between like cases. For Si₃N₄ on the polar faces of GaN, the HSE06 barrier for holes from amorphous Si₃N₄ into GaN, at its (0001) face, is 0.10 eV (23%) over the median of 4 laboratories' measurements, which span 1.6 eV. For Si₃N₄ on the polar faces of GaN, the HSE06 barrier for holes from GaN into amorphous Si₃N₄, at its (000-1) face, is 0.51 eV (11% of the latter layer's calculated gap) under the median of 2 laboratories' measurements. At the nitride's K centre (a dangling bond on Si with three N behind it), HSE06 had the neutral's spin on that Si, as measured, at 6 of 6 sites, and the measured negative U at 2 of 6 sites (with no value at 1). The mean of its two levels was 1.22 eV too low (27% of the gap). This is no independent check. "], "members": [{"member": "a dangling bond on N, backed by three Ga, at H161, 1.0 Å into the GaN from interface 2, the N face, (000-1), of GaN under Si₃N₄", "note": "At mid-gap HSE06 has the charge −1 when bare, and 0 with the passivant. Bare: In HSE06's charge +1 and −1 every held start rebonded, so that the defect left the site at which it was made, or spread into the glass. A level to a charge that stayed includes that rearrangement, which needn't be undone when the carrier returns. Bare: In r²SCAN charge 0 lies 0.51 eV lower, by its relaxation alone, once the defect has moved to a site nearby, which isn't counted here. Bare: In HSE06's charge +1 the defect's rebonding has left Si222 short of a bond, about 4 Å away and 3.0 Å into the amorphous Si₃N₄ from interface 2, the N face, (000-1), of GaN under Si₃N₄. A carrier on such an atom counts as staying at the defect, but the place given and the model of the images don't follow it there. Bare: In HSE06's charge +1 the stack's own anions have bonded to each other (N173–N237), which takes two holes. A level that makes such a bond may be the stack's own, and the search reaches it beside only some defects.", "HSE06": -3.6, "HISS": -3.72, "r²SCAN": -3.47}, {"member": "a dangling bond on N, backed by three Ga, at H162, 1.0 Å into the GaN from interface 2, the N face, (000-1), of GaN under Si₃N₄", "note": "At mid-gap HSE06 has the charge −1 when bare, and 0 with the passivant.", "HSE06": -4.13, "HISS": -4.21, "r²SCAN": -3.96}, {"member": "a dangling bond on N, backed by three Ga, at H164, 1.1 Å into the GaN from interface 2, the N face, (000-1), of GaN under Si₃N₄", "note": "At mid-gap HSE06 has the charge −1 when bare, and 0 with the passivant. ", "HSE06": -4.29, "HISS": -4.37, "r²SCAN": -4.11}, {"member": "a dangling bond on N, backed by three Ga, at H174, 1.0 Å into the GaN from interface 2, the N face, (000-1), of GaN under Si₃N₄", "note": "At mid-gap HSE06 has the charge −1 when bare, and 0 with the passivant.", "HSE06": -4.07, "HISS": -4.14, "r²SCAN": -3.91}, {"member": "a dangling bond on N, backed by two Si and one Ga, at H152, 1.1 Å into the amorphous Si₃N₄ from interface 1, the Ga face, (0001), of GaN under Si₃N₄", "note": "At mid-gap HSE06 has the charge −1 when bare, and 0 with the passivant.", "HSE06": -3.98, "HISS": -4.12, "r²SCAN": -3.85}, {"member": "a dangling bond on N, backed by two Si and one Ga, at H154, 1.2 Å into the amorphous Si₃N₄ from interface 1, the Ga face, (0001), of GaN under Si₃N₄", "note": "At mid-gap HSE06 has the charge −1 when bare, and 0 with the passivant. ", "HSE06": -3.52, "HISS": -3.63, "r²SCAN": -3.38}, {"member": "a dangling bond on N, backed by two Si and one Ga, at H156, 1.3 Å into the amorphous Si₃N₄ from interface 1, the Ga face, (0001), of GaN under Si₃N₄", "note": "At mid-gap HSE06 has the charge −1 when bare, and 0 with the passivant. ", "HSE06": -3.41, "HISS": -3.55, "r²SCAN": -3.22}, {"member": "a dangling bond on N, backed by two Si and one Ga, at H158, 1.4 Å into the amorphous Si₃N₄ from interface 1, the Ga face, (0001), of GaN under Si₃N₄", "note": "At mid-gap HSE06 has the charge −1 when bare, and 0 with the passivant. With the passivant: In HSE06's charge +1 and 0 one of the stack's own H atoms has left its bond (Ga137–H160), which makes another defect. Its energy and levels include that reaction. ", "HSE06": -3.19, "HISS": -3.29, "r²SCAN": -3.01}, {"member": "a dangling bond on N, backed by two Si, at H176, 2.5 Å into the amorphous Si₃N₄ from interface 2, the N face, (000-1), of GaN under Si₃N₄", "note": "At mid-gap HSE06 has the charge +1 when bare, and 0 with the passivant. With the passivant: In HSE06's charge +2, −1 and −2 every held start rebonded, so that the defect left the site at which it was made, or spread into the glass. A level to a charge that stayed includes that rearrangement, which needn't be undone when the carrier returns.", "HSE06": -3.96, "HISS": -4.38, "r²SCAN": -4.14}, {"member": "a dangling bond on N, backed by two Si, at H186, 2.7 Å into the amorphous Si₃N₄ from interface 1, the Ga face, (0001), of GaN under Si₃N₄", "note": "At mid-gap HSE06 has the charge −1 when bare, and 0 with the passivant. ", "HSE06": -4.65, "HISS": -4.87, "r²SCAN": -4.49}], "agreement": {"margin": 0.05, "all methods": {"on_each_member's_sign": {"agree": 10, "disagree": 0}, "on_each_pair's_order": {"agree": 39, "disagree": 2, "too_close_to_tell": 4}}, "HISS against HSE06": {"on_each_member's_sign": {"agree": 10, "disagree": 0}, "on_each_pair's_order": {"agree": 40, "disagree": 2, "too_close_to_tell": 3}, "mean_difference": -0.148, "mean_absolute_difference_as_percent_of_the_mean_size": 3.8, "mean_absolute_difference_in_changes_between_members_as_percent_of_their_mean_size": 19.2}, "r²SCAN against HSE06": {"on_each_member's_sign": {"agree": 10, "disagree": 0}, "on_each_pair's_order": {"agree": 40, "disagree": 2, "too_close_to_tell": 3}, "mean_difference": 0.126, "mean_absolute_difference_as_percent_of_the_mean_size": 4.2, "mean_absolute_difference_in_changes_between_members_as_percent_of_their_mean_size": 16.9}}}]}